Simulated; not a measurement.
{"formula": "Zr3AsTe3", "space_group": "P2_1/m", "property": "Bader charges", "method": {"name": "r²SCAN+rVV10, with Bader's analysis of the density", "program": "our DFT code", "known_error": "In our tests on over 100 crystals, our DFT code's and VASP's mean charges of an element differed by 0.01 e in the median, and by about 0.3 e at most, in perchlorates, where our DFT code's match a calculation with all the electrons."}, "notes": ["Sites are numbered by element in the order of the structure's list, and are given only where an element's atoms differ by 0.05 e or more.", "A Bader charge is not an oxidation state: in a salt it's usually smaller, and in an alloy it also counts how the atoms share the space.", "Our own script averages the atoms' charges, and gives any maximum of the density on a bond between two like atoms of a non-metal or metalloid to those atoms.", "Electrons between the atoms, as in an electride, count as an atom's unless the density has a maximum there.", "The values leave out spin–orbit coupling."], "structure": {"cell": {"a": 8.11, "b": 3.983, "c": 11.24, "beta": 90.54}, "sites": [["Zr", "2e", 0.0998, 0.25, 0.1175], ["Zr", "2e", 0.1156, 0.25, 0.6423], ["Zr", "2e", 0.6694, 0.25, 0.1248], ["As", "2e", 0.1174, 0.25, 0.8787], ["Te", "2e", 0.1488, 0.25, 0.3774], ["Te", "2e", 0.6171, 0.25, 0.8665], ["Te", "2e", 0.6262, 0.25, 0.377]], "relaxed_in": "r²SCAN+rVV10", "starting_structure": "a calculated one from the Alexandria database"}, "values": {"mean_charges_e": {"Zr": 1.62, "As": -1.86, "Te": -1.0}, "charges_of_unlike_sites_e": {"Zr1": 1.58, "Zr2": 1.68, "Zr3": 1.62, "Te1": -1.02, "Te2": -1.1, "Te3": -0.89}, "mean_basin_volumes_Å3": {"Zr": 15.3, "As": 26.2, "Te": 36.5}}, "ground_state": {"method": "r²SCAN+rVV10", "program": "our DFT code", "energy_above_hull_meV_per_atom": 16, "magnetic_order": "none"}, "run_times": {"this_property": ["Our DFT code, r²SCAN+rVV10 single point with Bader charges (14 atoms, 264 k-points): 27 s on 16 vCPUs (AMD EPYC)."]}}